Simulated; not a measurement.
{"formula": "Ti2Ni2Pt2ZnAl", "space_group": "P-4m2", "property": "Bader charges", "method": {"name": "r²SCAN, with Bader's analysis of the density", "program": "our DFT code", "known_error": "In our tests on over 100 crystals, our DFT code's and VASP's mean charges of an element differed by 0.01 e in the median, and by about 0.3 e at most, in perchlorates, where our DFT code's match a calculation with all the electrons."}, "notes": ["A Bader charge is not an oxidation state: in a salt it's usually smaller, and in an alloy it also counts how the atoms share the space.", "Our own script averages the atoms' charges, and gives any maximum of the density on a bond between two like atoms of a non-metal or metalloid to those atoms.", "Electrons between the atoms, as in an electride, count as an atom's unless the density has a maximum there.", "The values leave out spin–orbit coupling."], "structure": {"cell": {"a": 4.278, "c": 6.033}, "sites": [["Ti", "1a", 0, 0, 0], ["Ti", "1c", 0.5, 0.5, 0.5], ["Ni", "2g", 0, 0.5, 0.2472], ["Pt", "2g", 0, 0.5, 0.7428], ["Zn", "1b", 0.5, 0.5, 0], ["Al", "1d", 0, 0, 0.5]], "relaxed_in": "r²SCAN", "starting_structure": "a calculated one from the Open Quantum Materials Database"}, "values": {"mean_charges_e": {"Ti": 1.54, "Ni": -0.56, "Pt": -2.07, "Zn": 0.29, "Al": 1.88}, "mean_basin_volumes_Å3": {"Ti": 9.2, "Ni": 14.0, "Pt": 23.1, "Zn": 11.6, "Al": 6.1}}, "ground_state": {"method": "r²SCAN", "program": "our DFT code", "energy_above_hull_meV_per_atom": 30, "magnetic_order": "none"}, "run_times": {"this_property": ["Our DFT code, r²SCAN single point with Bader charges (8 atoms, 768 k-points): 39 s on 4 vCPUs (AMD EPYC)."]}}